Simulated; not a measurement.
{"subject": "Diffusion of one Ge adatom on Si(100)-(2×1), with one H on each dimer atom", "series": ["Adatoms on Si(100)-(2×1), with one H on each dimer atom, in which the adatom changes"], "substrate": "The cell has H₂₄Si₅₆ and one adatom, in 10.87 × 10.87 Å at 90°, and is 25.8 Å high. The slab was cut from the bulk crystal, with 7 atomic layers and an H-capped back. The lowest 2 layers and their H are held. Its lattice constants are r²SCAN+rVV10's. This is the flat monohydride, whereas a wafer that was last cleaned in HF is rougher and richer in H. The clean slab was relaxed in each semilocal method, also from one random shake, which found nothing lower by over 0.02 eV.", "method": {"r²SCAN+rVV10": "Plane-wave PAW in the DFT code, with a cutoff of 510 eV (the middle of a smooth one), 2 × 2 k-points shifted off Γ, Gaussian smearing of 0.01 eV extrapolated to zero, and a dipole correction. Spin is collinear, with a free moment. Each site and saddle is converged to 0.03 eV/Å on DFT's own forces, and each saddle's DFT curvature along its path is negative or nearly zero, unless a doubt says otherwise. Forces had an SCF tolerance of 1e-6 eV an atom, which is looser than the default. Each energy had the default, and the program's search for lower electronic states.", "rev-vdW-DF2": "Converged in the same way in the same cell, with a cutoff of 510 eV. Its points began at r²SCAN+rVV10's, and it had no search of its own for other sites or paths.", "PBEsol": "Converged in the same way in the same cell, with a cutoff of 510 eV. Its points began at r²SCAN+rVV10's, and it had no search of its own for other sites or paths.", "HSE06+D3(BJ)": "Single points on r²SCAN+rVV10's structures, at 510 eV, with the search for lower electronic states. D3 has its published weights, under which its coefficients can jump along a path, so the barriers are HSE06's without it. Only each route's highest saddle was repeated.", "search": "The learned potential PET-MAD-S v1.6.0, corrected to this case's 104 r²SCAN+rVV10 points, proposed the structures. From 15 unlike places it found 8 sites and traced 20 paths between sites. Exchange with the surface's atoms isn't covered. Every energy here is DFT's, but which sites a saddle joins, and the stability of each point in other directions, rest on that corrected potential. Two uncorrected potentials also relaxed starts on and between the surface's caps. DFT tried 4 proposals of theirs, which gave no site under the lowest until then. One more round let routes stop at minima beneath the surface that lie above the lowest site, and gave no clearly lower route on the corrected potential.", "left_out": "The energies have no zero-point or thermal part, and no spin–orbit coupling. The cell is neutral, and the surface has no defects but those named."}, "known_errors": ["Against 87 measured barriers on flat faces, mostly of metals, r²SCAN+rVV10's median error is 26% (0.08 eV), more often too high than too low, which misses our mark of 20%. Between cases that share an adatom or a substrate and differ by over 0.1 eV, it has the right order in 169 of 186 pairs, with a mean error of 47% of the mean difference. The measurements have errors too, and those of different laboratories sometimes differ severalfold. Only 9 of them aren't on metals (Ge(001), Si(001), TiO2(110), graphene), and there the median error is 31% (0.09 eV), or 26% in PBEsol.", "Against 26 measured adsorption energies of metal atoms, nearly all on metals, r²SCAN+rVV10's median error is 26% (0.53 eV; always guessing the measured median gives 15%), and it binds too strongly in 21. That misses our mark of 10%.", "A harder search from other starts, begun on another potential, was made for 19 random cases of this sort (4 slower ones, on the less symmetric faces above all, had not ended, and may do worse). It changed 1 of 18 barriers by over 0.03 eV (+0.12 eV), and 3 more had a value in only one of the searches. Rearranged structures are only met by chance, and it met one over 0.1 eV below the usual search's lowest in 4 of those cases. In one its lowest site was 0.1 eV (3%) lower.", "Thicker or wider slabs of this sort weren't tried with an adatom."], "meanings": "An adsorption energy is from the clean slab and the free atom, and is negative where the atom binds. A barrier for hopping is the highest saddle on the lowest route that was found from the adatom's lowest site to a copy of it, less that site's energy. A structure counts as rearranged, and not as a site, if an atom of the slab has left its place, or if the adatom lies over 2 Å below where it would touch the slab from above (by covalent radii). Hydrogen isn't counted in that height, and at a site the hydrogens may have turned, and one may have left its atom, by up to 4.2 Å.", "doubts": ["Some of these results are doubtful; see the notes after them."], "energies_eV": {"barrier for hopping, in the easiest direction": {"r²SCAN+rVV10": 1.155, "rev-vdW-DF2": 1.097, "PBEsol": 0.914, "HSE06": 1.192}, "barrier for hopping, in any other direction": {"r²SCAN+rVV10": 1.299, "rev-vdW-DF2": 1.235, "PBEsol": 0.985, "HSE06": 1.379}, "adsorption energy": {"r²SCAN+rVV10": -2.548, "rev-vdW-DF2": -2.548, "PBEsol": -2.709, "HSE06+D3(BJ)": -2.631}, "adsorption energy in a structure with a surface bond to H opened": {"r²SCAN+rVV10": -2.235, "rev-vdW-DF2": -2.229, "PBEsol": -2.51}}, "agreement_between_methods": ["The barrier for hopping spans 0.278 eV among these 4 methods, or 26% of their mean size.", "The adsorption energy spans 0.161 eV among these 4 methods, or 6% of their mean size.", "The adsorption energy in a structure with a surface bond to H opened spans 0.281 eV among these 3 methods, or 12% of their mean size.", "They agree on the sign of each energy that more than one of them gives."], "rates_per_second": {"about": "At 25, 100, 250 and 400 °C, for crossing one copy of that saddle from the site that its barrier counts from, by transition-state theory with no tunnelling or recrossing. The prefactors haven't been checked against measurements, and an error of 0.1 eV in a barrier changes a rate 49-fold at 25 °C and 5.6-fold at 400 °C.", "hopping, in the easiest direction": {"prefactor": "6.2e12, 7.8e12, 1.1e13, 1.4e13 (assumed to be kT/h, so these rates may be tenfold off or more)", "r²SCAN+rVV10": "1.9e-7, 2.0e-3, 8.1e1, 3.2e4", "rev-vdW-DF2": "1.8e-6, 1.2e-2, 2.9e2, 8.6e4", "PBEsol": "2.2e-3, 3.5e0, 1.7e4, 2.0e6", "HSE06": "4.4e-8, 6.2e-4, 3.6e1, 1.7e4", "fastest_over_slowest": "5.0e4, 5.7e3, 4.8e2, 1.2e2"}, "hopping, in any other direction": {"prefactor": "6.2e12, 7.8e12, 1.1e13, 1.4e13 (assumed to be kT/h, so these rates may be tenfold off or more)", "r²SCAN+rVV10": "6.8e-10, 2.2e-5, 3.3e0, 2.6e3", "rev-vdW-DF2": "8.3e-9, 1.6e-4, 1.4e1, 8.0e3", "PBEsol": "1.4e-4, 3.9e-1, 3.5e3, 5.9e5", "HSE06": "3.0e-11, 1.8e-6, 5.7e-1, 6.6e2", "fastest_over_slowest": "4.6e6, 2.1e5, 6.2e3, 8.9e2"}}, "routes_in_r²SCAN+rVV10": {"barrier for hopping, in the easiest direction": "The route runs along the dimer rows. On the corrected potential the route has 6 moves, of 1.0, 0.2, 2.6, 1.3, 2.4 and 0.7 Å, and advances by (-2.7, -2.7) Å. A move of under 0.3 Å is the surface's own rearrangement, such as a dimer's flip. At its highest saddle it is mostly the surface's atoms that move.", "barrier for hopping, in any other direction": "The route runs across the dimer rows. On the corrected potential the route has 6 moves, of 0.7, 2.5, 1.5, 1.5, 2.5 and 0.7 Å, and advances by (5.4, -5.4) Å."}, "sites_and_saddles_in_r²SCAN+rVV10": {"lowest site": {"nearest_neighbours_A": "1 Si at 2.40, 1 Si at 2.41", "height_over_the_clean_slab's_outermost_atom_A": 0.16, "most_displaced_atom_of_the_slab": "H, by 1.46 Å, with its neighbours 1 Si at 1.50 Å", "adatom's_Bader_charge_e": 0.07, "adatom's_Hirshfeld_moment_muB": 0.0, "highest_filled_and_lowest_empty_level_at_the_sampled_k_points_from_the_vacuum_eV": {"r²SCAN+rVV10": [-5.26, -4.15], "HSE06+D3(BJ)": [-5.48, -3.89]}, "atoms_around_the_adatom_A": "Ge 0.00 0.00 0.00; Si 0.77 -1.79 -1.41; Si -1.79 0.78 -1.41; H -2.66 1.73 -0.64; H 1.72 -2.66 -0.65; Si 2.17 -0.44 -2.77; Si -0.45 2.18 -2.77; H 3.46 1.01 -0.15; H 1.00 3.47 -0.15; Si 3.07 1.37 -1.55; Si 1.36 3.08 -1.55"}, "saddle of the hop in the easiest direction": {"energy_over_the_lowest_site_eV": 1.155, "nearest_neighbours_A": "1 H at 1.75, 1 Si at 2.33, 1 Si at 2.43", "height_over_the_clean_slab's_outermost_atom_A": 0.22, "most_displaced_atom_of_the_slab": "H, by 1.64 Å, with its neighbours 1 Si at 1.51 Å", "adatom's_Bader_charge_e": 0.13, "adatom's_Hirshfeld_moment_muB": 0.0, "highest_filled_and_lowest_empty_level_at_the_sampled_k_points_from_the_vacuum_eV": {"r²SCAN+rVV10": [-5.28, -3.98], "HSE06+D3(BJ)": [-5.5, -3.75]}, "adatom's_rough_share_of_the_motion_along_the_path": 0.16, "atoms_around_the_adatom_A": "Ge 0.00 0.00 0.00; H 1.74 0.17 -0.08; Si 1.45 -0.51 -1.76; Si -0.64 1.87 -1.42; H -1.54 2.88 -0.76; Si -1.99 0.46 -2.77; H -3.28 -1.09 -0.20; Si -2.89 -1.40 -1.60; H -0.86 -3.54 -0.21; Si -1.22 -3.15 -1.60; Si 0.66 -2.39 -2.82"}, "saddle of the hop in another direction": {"energy_over_the_lowest_site_eV": 1.299, "nearest_neighbours_A": "1 Si at 2.40, 1 Si at 2.52", "height_over_the_clean_slab's_outermost_atom_A": -1.08, "most_displaced_atom_of_the_slab": "H, by 0.75 Å", "adatom's_Bader_charge_e": 0.03, "adatom's_Hirshfeld_moment_muB": 0.13, "highest_filled_and_lowest_empty_level_at_the_sampled_k_points_from_the_vacuum_eV": {"r²SCAN+rVV10": [-4.45, -3.91], "HSE06+D3(BJ)": [-4.55, -3.69]}, "adatom's_rough_share_of_the_motion_along_the_path": 0.35, "atoms_around_the_adatom_A": "Ge 0.00 0.00 0.00; Si -0.33 1.89 -1.44; Si -2.43 0.63 -0.21; H -2.63 0.27 1.24; Si 0.94 0.29 -2.79; Si 2.39 -1.13 -1.51; H 1.14 -2.62 1.10; Si 1.49 -2.95 -0.31; H 0.87 3.32 1.12; Si 0.50 3.72 -0.27; Si -3.28 -1.02 -1.60; H 3.80 0.16 1.09; Si -1.77 -2.41 -2.80; Si -0.33 -3.81 -1.55; Si 4.18 -0.20 -0.31"}, "structure with a surface bond to H opened": {"found": "Apart from the search, by a relaxation that began with the atom inside such a bond. Here one Si–H bond has gone from 1.49 to 2.80 Å, with that H 1.58 Å from the adatom. Any other method relaxed this structure.", "nearest_neighbours_A": "1 H at 1.58, 1 Si at 2.34, 1 Si at 2.71", "height_over_the_clean_slab's_outermost_atom_A": -0.02, "most_displaced_atom_of_the_slab": "H, by 2.02 Å, with its neighbours 1 Ge at 1.58 Å", "adatom's_Hirshfeld_moment_muB": 0.0, "atoms_around_the_adatom_A": "Ge 0.00 0.00 0.00; H 1.36 -0.45 0.67; Si 0.07 -1.94 -1.32; Si 1.01 0.02 -2.52; H 2.65 1.48 0.01; Si 2.88 0.96 -1.37; H -3.28 1.56 0.03; Si -0.41 1.42 -3.83; Si -1.68 -2.75 -2.64"}}, "clean_surface": {"band_edges_on_a_Γ_centred_2x2_mesh_from_the_vacuum_eV": {"r²SCAN+rVV10": [-5.19, -3.77], "HSE06+D3(BJ)": [-5.43, -3.59]}, "the_same_at_the_k_points_of_the_adatom's_runs,_which_can_miss_the_edges": {"r²SCAN+rVV10": [-5.24, -3.56], "HSE06+D3(BJ)": [-5.49, -3.37]}}, "free_atom": {"moment_muB": {"r²SCAN+rVV10": 2.0, "rev-vdW-DF2": 2.0, "PBEsol": 2.0, "HSE06+D3(BJ)": 2.0}}, "notes_on_the_results": {"doubts": ["The search's lowest site opens no bond of the surface's caps. A separate start, with the atom inside one of the surface's bonds to H, ended with one Si–H bond open, 0.31 eV higher in r²SCAN+rVV10. That is only a local minimum, and other such structures, which can be far lower, weren't sought.", "For the saddle of the hop in the easiest direction, the program warned in HSE06+D3(BJ) that D3's coefficients switch near this geometry, which affects the adsorption energy."]}, "run_times": ["r²SCAN+rVV10 relaxation of a clean slab (80 atoms): 49 s on 16 vCPUs (AMD EPYC).", "search for sites and paths on the learned potential PET-MAD-S v1.6.0 (81 atoms): 1,692 s on 8 vCPUs (AMD EPYC).", "r²SCAN+rVV10 single points that steer the search in the DFT code, 41 runs (81 atoms): 34 to 415 s each on 16 vCPUs (AMD EPYC, AMD EPYC 9755, Intel Xeon, Intel Xeon 6975P-C, Intel Xeon Platinum 8124M, Intel Xeon Platinum 8259CL).", "search for sites and paths on the learned potential PET-MAD-S v1.6.0, corrected to the DFT points so far, 8 runs (81 atoms): 454 to 1,719 s each on 16 vCPUs (AMD EPYC, Intel Xeon).", "r²SCAN+rVV10 points that settle a minimum, and its search for lower states, in the DFT code, 4 runs (81 atoms): 127 to 178 s each on 16 vCPUs (AMD EPYC).", "r²SCAN+rVV10 points that settle a saddle, and its search for lower states, in the DFT code, 6 runs (81 atoms): 186 to 1,284 s each on 16 vCPUs (AMD EPYC, Intel Xeon).", "search for sites between the caps, on the learned potential PET-MAD-S v1.6.0 (81 atoms): 90 s on 16 vCPUs (AMD EPYC).", "search for sites between the caps, on the learned potential PET-OMat-S v1.0.0 (81 atoms): 60 s on 16 vCPUs (AMD EPYC).", "r²SCAN+rVV10 single point of a clean slab, with the search for lower states, in the DFT code (80 atoms): 44 s on 16 vCPUs (AMD EPYC).", "r²SCAN+rVV10 states of a free atom in the DFT code (1 atoms): 141 s on 8 vCPUs (AMD EPYC).", "r²SCAN+rVV10 single point of a clean slab, for its band edges, in the DFT code (80 atoms): 6 s on one H200.", "r²SCAN+rVV10 points that settle a minimum, and its search for lower states, in the DFT code (81 atoms): 72 s on one H100.", "rev-vdW-DF2 relaxation of a clean slab, 2 runs (80 atoms): 25 to 51 s each on 16 vCPUs (AMD EPYC).", "rev-vdW-DF2 points that settle a minimum, and its search for lower states, in the DFT code (81 atoms): 42 s on one H100.", "PBEsol relaxation of a clean slab, 2 runs (80 atoms): 16 to 35 s each on 16 vCPUs (AMD EPYC).", "PBEsol points that settle a minimum, and its search for lower states, in the DFT code (81 atoms): 24 s on one H100.", "rev-vdW-DF2 single point of a clean slab, with the search for lower states, in the DFT code (80 atoms): 38 s on 16 vCPUs (AMD EPYC).", "rev-vdW-DF2 states of a free atom in the DFT code (1 atoms): 90 s on 8 vCPUs (AMD EPYC).", "rev-vdW-DF2 points that settle a minimum, and its search for lower states, in the DFT code (81 atoms): 162 s on 16 vCPUs (Intel Xeon).", "rev-vdW-DF2 points that settle a saddle, and its search for lower states, in the DFT code, 3 runs (81 atoms): 103 to 195 s each on 16 vCPUs (AMD EPYC, Intel Xeon).", "PBEsol single point of a clean slab, with the search for lower states, in the DFT code (80 atoms): 31 s on 16 vCPUs (AMD EPYC).", "PBEsol states of a free atom in the DFT code (1 atoms): 46 s on 8 vCPUs (AMD EPYC).", "PBEsol points that settle a minimum, and its search for lower states, in the DFT code (81 atoms): 145 s on 16 vCPUs (Intel Xeon).", "PBEsol points that settle a saddle, and its search for lower states, in the DFT code, 3 runs (81 atoms): 120 to 187 s each on 16 vCPUs (AMD EPYC, Intel Xeon).", "HSE06+D3(BJ) single point of a clean slab, with the search for lower states, in the DFT code (80 atoms): 23 s on one H200.", "HSE06+D3(BJ) states of a free atom in the DFT code (1 atoms): 131 s on 8 vCPUs (Intel Xeon).", "HSE06+D3(BJ) single point of a clean slab, for its band edges, in the DFT code (80 atoms): 9 s on one H200.", "HSE06+D3(BJ) single points, with the search for lower states, in the DFT code (81 atoms): 1,341 s on 32 vCPUs (AMD EPYC)."]}